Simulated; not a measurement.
{"formula": "La5Rh2Pd2", "space_group": "Cmce", "property": "relaxed structure and formation energy", "method": {"name": "r²SCAN", "program": "dft", "known_error": "On alloys and other crystals with few anions or none in our tests, it missed measured formation enthalpies by 0.05 eV per atom and volumes by 1.5% on average. Its competing phases and elements may have used any of our builds. Put on one zero, their energies agreed within 0.13 meV per atom in nine of ten, but about one magnetic run in fifty ended in another state."}, "notes": ["A learned potential took the relaxation's first steps, and DFT finished it. No distortion of lower symmetry was looked for, except any that an order of spins or orbitals brings, so the crystal may be unstable against one.", "The hull is built from a list of measured and predicted phases of these elements, in the same method. Most of those were relaxed by a learned potential and then loosely by DFT, which in a few left the potential's cell as it was.", "In our tests the cohesive energies of 22 transition metals missed by 0.4 eV per atom on average, and a compound carries its elements' errors in proportion.", "The states at the Fermi level are averaged over about 0.1 eV.", "A label such as La1 counts that element's sites, in the structure's order.", "The formation energy is relative to double hcp La, fcc Rh and fcc Pd (ferromagnetic in r²SCAN, unlike the real metal; the moments lower that metal by about 10 meV per Pd atom).", "Our list of phases has no other structure of this formula, so none was compared."], "values": {"formation_energy_eV_per_atom": -0.726, "energy_above_hull_meV_per_atom": 39, "cohesive_energy_eV_per_atom": 5.03, "band_gap_eV": 0.0, "states_at_fermi_level_per_eV_per_atom": 0.5, "unenhanced_sommerfeld_coefficient_mJ_per_K2_per_mol_of_atoms": 1.18, "density_g_per_cm3": 7.9, "volume_Å3_per_atom": 25.98, "magnetic_order": "none", "dimensions_of_bonding": 3, "is_polar": false, "nearest_neighbours_Å": {"La–Rh": 2.97, "Rh–Rh": 2.97, "La–Pd": 3.06}, "neighbours": {"La1": "4 Rh (2 at 3.06 and 2 at 3.07 Å), 2 Pd at 3.15 Å and 8 La (4 at 3.53 and 4 at 3.57 Å)", "La2": "3 Rh (1 at 2.97, 1 at 3.11 and 1 at 3.18 Å), 3 Pd (1 at 3.06, 1 at 3.10 and 1 at 3.15 Å) and 4 La at 3.53 to 3.79 Å", "Rh": "1 Rh at 2.97 Å and 8 La at 2.97 to 3.18 Å", "Pd": "7 La (2 at 3.06, 2 at 3.10 and 3 at 3.15 Å)"}, "lowest_mixture_of_other_formulas": [{"formula": "La5Rh3", "space_group": "P-1", "share_of_atoms": 0.444, "formation_energy_eV_per_atom": -0.67, "structure_is_from": "Alexandria"}, {"formula": "LaPd", "space_group": "Cmcm", "share_of_atoms": 0.333, "formation_energy_eV_per_atom": -0.844, "structure_is_from": "the Materials Project"}, {"formula": "La2RhPd", "space_group": "C2/m", "share_of_atoms": 0.222, "formation_energy_eV_per_atom": -0.835, "structure_is_by_analogy": true}], "energy_above_that_mixture_meV_per_atom": 39}, "structure": {"cell": {"a": 15.138, "b": 7.909, "c": 7.812}, "sites": [["La", "4a", 0, 0, 0], ["La", "16g", 0.1334, 0.1739, 0.3328], ["Rh", "8f", 0, 0.1343, 0.6326], ["Pd", "8d", 0.2081, 0, 0]], "relaxed_in": "r²SCAN", "before_relaxation": {"source": "a calculated one from the Alexandria database", "space_group": "Cmce", "cell": {"a": 15.156, "b": 7.948, "c": 7.849}, "sites": [["La", "4a", 0, 0, 0], ["La", "16g", 0.1334, 0.1732, 0.3342], ["Rh", "8f", 0, 0.1347, 0.6329], ["Pd", "8d", 0.207, 0, 0]]}}, "notes_on_the_results": {"notes": ["No lower state came from starting with parallel spins."]}, "run_times": {"relaxation_and_ground_state": ["The learned potential PET-MAD, first guess at the structure, which DFT may not use (18 atoms): 14 s on 4 vCPUs (AMD EPYC).", "r²SCAN single point, 2 runs (18 atoms): 43 s (3×3×3 k-mesh, spin-polarised) and 47 s (90 k-points, light settings) on 4 vCPUs (Intel Xeon).", "r²SCAN single point, 3 runs (18 atoms): from 30 s (90 k-points, spin-polarised, light settings) to 35 s (200 k-points) on 16 vCPUs (Intel Xeon), summing to 96 s.", "r²SCAN relaxation (18 atoms, 90 k-points, 5 steps): 31 s on 16 vCPUs (Intel Xeon).", "r²SCAN single point with band energies (18 atoms, 90 k-points, bands at 95 k-points): 58 s on 16 vCPUs (Intel Xeon).", "Together these used 56 vCPU-minutes."]}}